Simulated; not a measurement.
{"fragment": "Ti(N(CH3)2)2Cl2", "formula": "TiC4H12N2Cl2", "covered_by": "H*, 24 in the cell, or 17.1 a nm²", "face": "Al₃Ti(110)", "about": "Part of a network of reactions for the thermal atomic layer deposition of Al3Ti on itself. The slab was cut from the crystal at rev-vdW-DF2's lattice (a = 3.833, c = 8.610 Å), and is 8.1 Å thick, with its lowest 57% of atoms held and Al outermost. In rev-vdW-DF2 it had the lowest surface energy of 23 endings of 9 low-index faces that aren't polar, each in its smallest cell, at chemical potentials midway between those of the film's equilibria with its two neighbouring solids. In rev-vdW-DF2's tests of this slab with Cl, CO and an adatom, a finer k-mesh than the energies' moved an energy of adsorption by up to 0.03 eV (1.9%), a wider cell (where the site was the same) by 0.007 eV (0.5%), and more held layers by 0.07 eV (4.5%), where the percentages are of those energies' mean size.", "method": "Plane-wave PAW DFT in our DFT code. rev-vdW-DF2 made the structures and vibrations, from starts that learned potentials proposed, and r²SCAN+rVV10, optB88-vdW and RPBE are single points on those structures. optB88-vdW is close kin to rev-vdW-DF2, so their agreement shows little. RPBE has no dispersion, so it binds large fragments too weakly, to the slab and to each other. A star marks what is adsorbed. Energies are electronic, with no zero-point energy unless they say so. PET-MAD ran with D3 dispersion. The slab is Al66Ti18, with its lowest 48 atoms held, in a cell of 1.40 nm² by 30 Å, with a dipole correction. Its k-mesh is 2×2 shifted for structures and 3×3 shifted for energies, which are extrapolated from a Gaussian smearing of 0.2 eV. Each energy had a search for lower electronic states. rev-vdW-DF2's also tested for a magnet, and the other methods have spin only where it found one. In a bond or a structure the slab's atoms are marked (s) and the layer's (l), and z is from the slab's highest atom under the layer alone. Atoms count as bonded within 1.22 times the sum of their covalent radii plus 0.1 Å, and hollows of different stacking aren't told apart. Wavenumbers are with the slab held still, so by the reduced mass the stretch of a bond to one of its atoms is too low, by up to about half where that atom is much the lighter. The layer is held still too, so the stretch of a heavy atom's bond to one of its light atoms can be several times too low. The layer's copies are spectators, and whatever the equation names is added to them. Every structure has that same count, which stay whole on the slab but are arranged anew, and its energy is taken against the layer alone, as its own search arranged it, which needn't be the lowest way. What is added can squeeze the spectators into the rest of a small cell, which can cost more than on a wide face at this coverage. Only a metal atom that is added, bare or in a complex, may bond to spectators, and not if one of its ligands is their like. Any other bond to one counts as another species, and so as another step. Whether such a layer would form, or last at a process's temperature, isn't tested here.", "the_layer_alone_in_rev-vdW-DF2": {"copies_by_their_bonds": {"H to 2 Al": 11, "H to 1 Al and 1 Ti": 8, "H to 2 Al and 1 Ti": 5}}, "known_errors": ["Against 9 binding energies of H, O and small molecules on Ru, Rh and Ir, derived from measurements, the mean absolute error was 0.33 eV (29% of the mean size) in rev-vdW-DF2, 0.49 (43%) in r²SCAN+rVV10, 0.33 (29%) in optB88-vdW and 0.29 (25%) in RPBE. In rev-vdW-DF2, all of them were too strong. RPBE's error is mostly that of NH₃ and two alkanes, which it binds too weakly or not at all. In rev-vdW-DF2, 7 differences between them of over 0.2 eV (0.61 on average) were 25% off, and 100% had the right sign. So rev-vdW-DF2 missed our pass mark (0.2 eV and 25%, with differences under 50% off and 85% right in sign). Trends between faces are barely tested. No measured case had a halogen, a precursor or a large ligand, or was on Mo or a compound.", "In all 26 whole reactions that were checked against tabulated enthalpies (of metal halides, carbonyls and RuO₄), all four methods put the way from the gaseous precursor to the film too far uphill, by a mean 1.6 to 1.9 eV a molecule (47% to 57% of the mean size). Their spread doesn't show this error, and how it's shared among the steps is unknown.", "That check is of clean faces. Among spectators only two values were checked, water's binding among O on Ru and CO's barrier to burning among O on Rh (with 0.44 of a layer, against the measured 0.5), and the mean absolute error was 0.18 eV (20% of the mean size) in rev-vdW-DF2, 0.33 (37%) in r²SCAN+rVV10, 0.18 (21%) in optB88-vdW and 0.27 (30%) in RPBE. These are too few for a pass.", "A lower arrangement may exist. A fragment that is no step's reactant has seldom had such a start.", "Of 161 random states and tops on covered faces, a search twice as long from another seed found one lower by over 0.1 eV for 29 (18%), by 1.12 eV at most, and only a higher one for 25. It found one for 1 of the 2 that had none.", "In 14 random cases with no spin in the narrower cells, VASP's r²SCAN+rVV10 gave the saddles' heights over their two ends within 0.008 eV of this program's on average (1.0% of their mean size), and 0.04 eV at worst."], "search": "The learned potential PET-MAD relaxed 56 starts, and then 120 changes to the lowest. The starts brought the free molecule down onto the layer or into a hole in it, or took its poses from the clean face, so a lower form may lie behind a barrier. Some were set aside, as one of the slab's atoms left its site (1 start). Another learned potential relaxed the lowest again. DFT relaxed 7 of the proposed structures.", "reaction": "Ti(N(CH3)2)2Cl2(g) → Ti(N(CH3)2)2Cl2*", "its_energy_eV": {"covered": {"rev-vdW-DF2": -1.33, "r²SCAN+rVV10": -1.54, "optB88-vdW": -1.53, "RPBE": 0.51, "range": "2.05 eV, 167% of their mean size (0.21 eV without RPBE)", "signs": "differ, but only by RPBE's"}, "clean": {"rev-vdW-DF2": -2.17, "r²SCAN+rVV10": -2.3, "optB88-vdW": -2.23, "RPBE": -0.17}}, "rise_from_the_clean_face_eV": {"rev-vdW-DF2": 0.84, "r²SCAN+rVV10": 0.77, "optB88-vdW": 0.71, "RPBE": 0.67, "range": "0.17 eV, 23% of their mean size (0.13 eV without RPBE)", "signs": "agree"}, "entrance": "PET-MAD pressed the molecule through the layer onto the slab and lifted it off in several ways, and DFT relaxed only the highest point of the lowest one or two, with the height of its centre held and springs that keep its bonds from stretching far, which can raise it. A point whose layer then moved by over 0.8 Å is passed over, so the easiest way in may be lower. It lay 3.3 Å from the slab, and at -0.45 eV against the free molecule in rev-vdW-DF2. So no clear barrier over the gas was seen, but the potential may hide one further in. The layer moved by up to 0.3 Å in that relaxation, so a point further in may lie higher.", "in_rev-vdW-DF2": {"bonded": "Ti to 2 Al; N to 1 Al; Cl to 1 Al", "bonded_on_the_clean_face": "Ti to 4 Al and 1 Ti; N to 1 Al (×2); Cl to 1 Al (×2)", "bonds_to_the_slab_Å": {"Ti1–Al(s)": [2.75, 3.27], "N15–Al(s)": [1.98], "Cl21–Al(s)": [2.31]}, "own_bonds_Å": {"Ti1–N6": 1.87, "C2–N6": 1.45, "N6–C7": 1.45, "Ti1–N15": 2.16, "C11–N15": 1.48, "N15–C16": 1.49, "Ti1–Cl20": 2.26, "Ti1–Cl21": 2.56}, "bader_charge_e": -0.82, "bader_charges_e": {"Ti1": 1.59, "C2": 0.35, "N6": -1.08, "C7": 0.31, "C11": 0.29, "N15": -1.32, "C16": 0.28, "Cl20": -0.61, "Cl21": -0.77}, "work_function_eV": {"the_layer_alone": 4.11, "with_it": 3.64}, "to_the_nearest_spectators_Å": ["H12–H(l) 2.11", "H8–H(l) 2.27", "H14–H(l) 2.28"], "structure_Å": "Ti1 0.00 0.00 2.44; C2 -0.31 -0.93 5.32; H3 0.27 -1.74 5.80; H4 -1.33 -0.94 5.76; H5 0.16 0.03 5.55; N6 -0.38 -1.12 3.89; C7 -1.01 -2.35 3.45; H8 -1.02 -2.42 2.34; H9 -0.47 -3.25 3.82; H10 -2.06 -2.40 3.78; C11 2.16 -2.13 2.52; H12 1.44 -2.79 2.01; H13 1.99 -2.21 3.61; H14 3.18 -2.50 2.30; N15 2.00 -0.73 2.07; C16 2.94 0.10 2.87; H17 2.93 1.14 2.53; H18 3.97 -0.30 2.78; H19 2.66 0.08 3.94; Cl20 0.30 2.13 3.12; Cl21 -2.53 0.32 2.19; Al(s) -0.48 -0.53 -0.21; Al(s) 2.22 -0.56 0.11; Al(s) -3.28 -0.15 0.05; H(l) 0.83 -4.56 1.04; H(l) -1.12 -3.19 0.21; H(l) 3.68 -1.83 0.18"}, "run_times": ["a search for a fragment's layers with the learned potential PET-MAD (117 atoms): 3,284 s on 16 vCPUs (AMD EPYC).", "anneals by molecular dynamics, and relaxations with a learned potential, and not DFT (108 atoms): 107 s on one shared H100.", "relaxations with a learned potential, and not DFT, 2 runs (108 to 129 atoms): 2 to 3 s each on one shared H100.", "rev-vdW-DF2 relaxation of a slab in our DFT code, 12 runs (108 to 129 atoms): 65 to 904 s each on 16 vCPUs (AMD EPYC, Intel Xeon).", "rev-vdW-DF2 single point on a slab in our DFT code, with a search for lower electronic states, 5 runs (108 to 129 atoms): 55 to 533 s each on 16 vCPUs (AMD EPYC, Intel Xeon).", "a search for a fragment's poses with the learned potential PET-MAD (105 atoms): 1,803 s on 16 vCPUs (Intel Xeon).", "a search for a fragment's poses among spectators with the learned potential PET-MAD (129 atoms): 1,582 s on 16 vCPUs (Intel Xeon).", "r²SCAN+rVV10 single point on a slab in our DFT code, with a search for lower electronic states, 3 runs (108 to 129 atoms): 190 to 221 s each on 16 vCPUs (AMD EPYC, Intel Xeon).", "optB88-vdW single point on a slab in our DFT code, with a search for lower electronic states, 3 runs (108 to 129 atoms): 43 to 89 s each on 16 vCPUs (AMD EPYC, Intel Xeon).", "RPBE single point on a slab in our DFT code, with a search for lower electronic states, 3 runs (108 to 129 atoms): 38 to 87 s each on 16 vCPUs (AMD EPYC, Intel Xeon).", "rev-vdW-DF2 force constants of an adsorbate by finite differences in our DFT code, 4 runs (129 atoms): 458 to 747 s each on 16 vCPUs (AMD EPYC).", "rev-vdW-DF2 relaxation with a molecule's height held in our DFT code, with the learned potential PET-MAD choosing the steps, 2 runs (129 atoms): 195 to 490 s each on 16 vCPUs (Intel Xeon)."]}